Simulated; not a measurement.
{"material": "AgMg(110) on B-ended ZrB₂(0001) (aluminium diboride structure)", "family": "metal films on borides", "design": {"metal": "AgMg(110)", "substrate": "ZrB2(0001):B"}, "interface": "AgMg(110) on B-ended ZrB₂(0001) (aluminium diboride structure)", "metal_structure": "caesium chloride", "model": "A clean film on a clean face, at 0 K. It is strained to a common cell with at least six of its atoms to a layer, and never to a smaller one or a multiple of that, even where the two lattices match, so it usually meets the face at many different sites. The work of adhesion is the work to part them, or twice the metal's surface energy if that is less. The contact angle follows from it by the Young–Dupré equation.", "method": "r²SCAN+rVV10 with PAW at 450 eV, in the DFT code. The learned potential PET-MAD searched for the face's reconstruction and the film's placing, and DFT relaxed the lowest that it found, with the ceramic's lower half held and the film's outer layers rigid. There is no dipole correction. Each material's crystal and surface energy, and an insulator's band edges, were calculated once beforehand, and aren't among this design's timed runs.", "check_against_measurements": {"summary": "The work of adhesion was compared with published wetting, mostly read at second hand (Samsonov 1973, Passerone 2006 and 2007, and others). Nearly all is of liquid drops, whose works were divided by 0.78, the median ratio of the liquids' measured tensions to the calculated surface energies. On 18 pairs, changes were 1.21 J/m² off, against 1.36 for predicting none. All 18 were calculated to wet fully, though 13 were measured at over 90°, perhaps on oxidised faces. Each value is then twice the metal's surface energy, whatever the substrate. With one disputed pair, Cu on TiB₂, the method is no better than predicting no change. The height is unchecked. Those pairs are all on TiB₂, ZrB₂ and HfB₂, so the other borides are unchecked, as are films of Sb, Bi and compounds.", "properties": {"work of adhesion": {"bar": "missed, with an error in a change of 1.21 J/m² where at most 0.45 was allowed, and 55% of signs right where 80% were needed", "least_change_taken_as_resolved": "1.3 J/m²"}}}, "known_limit": "The work to part is the strained film's, while the metal's surface energy is the unstrained one. The contact angle, the cap on the work of adhesion and any interface energy therefore mix the two, and may be biased where the strain changes the film's area by over 5%, as it does in this cell. The size of that bias wasn't calculated.", "warnings": ["The film is perfectly ordered, and none of its elements is let gather at a face. Its contact angle is only formal."], "work_of_adhesion_J_per_m2": 2.18, "work_to_part_J_per_m2": 3.25, "work_to_part_before_sides_relax_J_per_m2": 3.46, "work_to_part_by_PET_MAD_J_per_m2": 2.53, "given_back_as_sides_relax_J_per_m2": {"film": 0.1, "ceramic": 0.12}, "contact_angle_degrees": 0, "metal_surface_energy_J_per_m2": 1.09, "ceramic_surface_energy_mean_of_both_faces_J_per_m2": 4.35, "first_layer_above_highest_ceramic_atom_angstrom": 2.04, "first_layer_to_nearest_ceramic_atom": {"Ag–B": {"least_angstrom": 2.35, "mean_angstrom": 2.41, "film_atoms": 6, "film_atoms_near_the_least": 6, "near_means_within_angstrom": 0.35}, "Ag–Zr": {"least_angstrom": 3.77, "mean_angstrom": 4.11, "film_atoms": 6, "film_atoms_near_the_least": 2, "near_means_within_angstrom": 0.35}, "Mg–B": {"least_angstrom": 2.25, "mean_angstrom": 2.32, "film_atoms": 6, "film_atoms_near_the_least": 6, "near_means_within_angstrom": 0.35}, "Mg–Zr": {"least_angstrom": 3.49, "mean_angstrom": 3.82, "film_atoms": 6, "film_atoms_near_the_least": 4, "near_means_within_angstrom": 0.35}}, "in_the_top_angstrom_of_a_cell_of_the_bare_face": "2 B", "area_angstrom2": 86.7, "film_principal_strains": [-0.0178, -0.0376], "angle_as_laid_between_film_shortest_in_plane_bond_and_face_shortest_repeat_degrees": 19.1, "k_mesh": [5, 2, 1], "crystals": ["AgMg is indexed in Pm-3m, with a = 3.288 Å, as DFT relaxed it. It started from the Crystallography Open Database's entry 1509456, which PET-MAD relaxed first."], "structure_relaxed_by_PET_MAD": {"cell_angstrom": [[4.746, 2.74, 0.0], [-7.91, 13.7, 0.0], [0.0, 0.0, 28.912]], "elements": ["B", "B", "B", "B", "B", "B", "B", "B", "B", "B", "B", "B", "B", "B", "B", "B", "B", "B", "B", "B", "Zr", "Zr", "Zr", "Zr", "Zr", "Zr", "Zr", "Zr", "Zr", "Zr", "B", "B", "B", "B", "B", "B", "B", "B", "B", "B", "B", "B", "B", "B", "B", "B", "B", "B", "B", "B", "Zr", "Zr", "Zr", "Zr", "Zr", "Zr", "Zr", "Zr", "Zr", "Zr", "B", "B", "B", "B", "B", "B", "B", "B", "B", "B", "B", "B", "B", "B", "B", "B", "B", "B", "B", "B", "Zr", "Zr", "Zr", "Zr", "Zr", "Zr", "Zr", "Zr", "Zr", "Zr", "Mg", "Mg", "Mg", "Mg", "Mg", "Mg", "Ag", "Ag", "Ag", "Ag", "Ag", "Ag", "Mg", "Mg", "Mg", "Mg", "Mg", "Mg", "Ag", "Ag", "Ag", "Ag", "Ag", "Ag", "Mg", "Mg", "Mg", "Mg", "Mg", "Mg", "Ag", "Ag", "Ag", "Ag", "Ag", "Ag", "Mg", "Mg", "Mg", "Mg", "Mg", "Mg", "Ag", "Ag", "Ag", "Ag", "Ag", "Ag"], "positions_angstrom": [[-1.552, 11.846, 14.235], [-4.725, 11.854, 14.283], [-0.018, 9.108, 14.25], [-3.168, 9.119, 14.138], [1.541, 6.426, 14.256], [-1.578, 6.43, 14.245], [3.154, 3.659, 14.279], [-0.002, 3.657, 14.319], [-3.11, 14.626, 14.251], [-6.311, 14.584, 14.269], [-4.718, 10.021, 14.207], [-3.122, 12.785, 14.288], [-3.17, 7.312, 14.247], [-1.599, 10.011, 14.25], [-1.606, 4.618, 14.269], [-0.012, 7.317, 14.109], [-0.023, 1.811, 14.258], [1.569, 4.583, 14.295], [-6.296, 12.774, 14.266], [-4.741, 15.543, 14.31], [-6.316, 10.963, 12.517], [-4.733, 13.701, 12.539], [-4.748, 8.211, 12.494], [-3.155, 10.964, 12.501], [-3.162, 5.491, 12.496], [-1.583, 8.219, 12.482], [-1.59, 2.744, 12.546], [-0.005, 5.476, 12.515], [-7.903, 13.701, 12.539], [1.583, 2.745, 12.544], [-1.579, 11.878, 10.726], [-4.743, 11.878, 10.736], [0.001, 9.132, 10.721], [-3.165, 9.136, 10.719], [1.583, 6.391, 10.735], [-1.578, 6.391, 10.727], [3.165, 3.656, 10.747], [-0.0, 3.649, 10.742], [-3.161, 14.616, 10.74], [1.586, 0.917, 10.746], [-4.743, 10.048, 10.728], [-3.161, 12.792, 10.734], [-3.164, 7.307, 10.722], [-1.584, 10.048, 10.723], [-1.581, 4.561, 10.734], [0.002, 7.303, 10.721], [0.001, 1.828, 10.746], [1.585, 4.564, 10.743], [-6.324, 12.79, 10.743], [3.165, 1.827, 10.748], [-6.328, 10.96, 8.962], [-4.746, 13.7, 8.962], [-4.746, 8.22, 8.962], [-3.164, 10.96, 8.962], [-3.164, 5.48, 8.962], [-1.582, 8.22, 8.962], [-1.582, 2.74, 8.962], [0.0, 5.48, 8.962], [0.0, 0.0, 8.962], [1.582, 2.74, 8.962], [-1.582, 11.874, 7.189], [-4.746, 11.874, 7.189], [0.0, 9.134, 7.189], [-3.164, 9.134, 7.189], [1.582, 6.394, 7.189], [-1.582, 6.394, 7.189], [3.164, 3.654, 7.189], [0.0, 3.654, 7.189], [-3.164, 14.614, 7.189], [1.582, 0.914, 7.189], [-4.747, 10.047, 7.189], [-3.165, 12.787, 7.189], [-3.165, 7.307, 7.189], [-1.583, 10.047, 7.189], [-1.583, 4.566, 7.189], [-0.001, 7.307, 7.189], [-0.001, 1.826, 7.189], [1.581, 4.566, 7.189], [-6.329, 12.787, 7.189], [3.163, 1.826, 7.189], [-1.582, 13.7, 5.5], [-4.746, 13.7, 5.5], [-0.0, 10.96, 5.5], [-3.164, 10.96, 5.5], [1.582, 8.22, 5.5], [-1.582, 8.22, 5.5], [3.164, 5.48, 5.5], [-0.0, 5.48, 5.5], [4.746, 2.74, 5.5], [1.582, 2.74, 5.5], [-1.193, 13.165, 16.169], [-5.844, 25.059, 16.313], [-4.28, 13.965, 16.118], [-4.846, 19.529, 16.052], [-1.935, 18.619, 16.185], [-7.66, 21.291, 16.317], [-1.902, 15.676, 16.568], [1.451, 14.1, 16.294], [-4.326, 16.964, 16.567], [-5.195, 22.414, 16.482], [-2.58, 21.213, 16.503], [-8.422, 23.992, 16.361], [-0.116, 14.904, 18.711], [-1.934, 10.855, 18.725], [-3.014, 16.335, 18.901], [-3.958, 21.817, 18.832], [-5.864, 17.694, 18.781], [-6.89, 23.201, 18.722], [-2.545, 13.596, 18.58], [0.437, 12.217, 18.441], [-0.629, 17.662, 18.558], [-6.307, 20.442, 18.554], [-3.493, 19.069, 18.558], [-4.492, 24.54, 18.679], [-0.988, 12.901, 21.087], [-5.998, 25.231, 21.087], [-3.889, 14.271, 21.087], [-4.943, 19.751, 21.087], [-2.043, 18.381, 21.087], [-7.844, 21.121, 21.087], [-1.516, 15.641, 21.087], [1.384, 14.271, 21.087], [-4.416, 17.011, 21.087], [-5.471, 22.491, 21.087], [-2.57, 21.121, 21.087], [-8.371, 23.861, 21.087], [-0.066, 14.956, 23.412], [-1.911, 10.846, 23.412], [-2.966, 16.326, 23.412], [-4.02, 21.806, 23.412], [-5.866, 17.696, 23.412], [-6.921, 23.176, 23.412], [-2.439, 13.586, 23.412], [0.462, 12.216, 23.412], [-0.593, 17.696, 23.412], [-6.394, 20.436, 23.412], [-3.493, 19.066, 23.412], [-4.548, 24.546, 23.412]]}, "structure_relaxed_by_DFT": {"cell_angstrom": [[4.746, 2.74, 0.0], [-7.91, 13.7, 0.0], [0.0, 0.0, 28.912]], "elements": ["B", "B", "B", "B", "B", "B", "B", "B", "B", "B", "B", "B", "B", "B", "B", "B", "B", "B", "B", "B", "Zr", "Zr", "Zr", "Zr", "Zr", "Zr", "Zr", "Zr", "Zr", "Zr", "B", "B", "B", "B", "B", "B", "B", "B", "B", "B", "B", "B", "B", "B", "B", "B", "B", "B", "B", "B", "Zr", "Zr", "Zr", "Zr", "Zr", "Zr", "Zr", "Zr", "Zr", "Zr", "B", "B", "B", "B", "B", "B", "B", "B", "B", "B", "B", "B", "B", "B", "B", "B", "B", "B", "B", "B", "Zr", "Zr", "Zr", "Zr", "Zr", "Zr", "Zr", "Zr", "Zr", "Zr", "Mg", "Mg", "Mg", "Mg", "Mg", "Mg", "Ag", "Ag", "Ag", "Ag", "Ag", "Ag", "Mg", "Mg", "Mg", "Mg", "Mg", "Mg", "Ag", "Ag", "Ag", "Ag", "Ag", "Ag", "Mg", "Mg", "Mg", "Mg", "Mg", "Mg", "Ag", "Ag", "Ag", "Ag", "Ag", "Ag", "Mg", "Mg", "Mg", "Mg", "Mg", "Mg", "Ag", "Ag", "Ag", "Ag", "Ag", "Ag"], "positions_angstrom": [[-1.56, 11.861, 14.222], [-4.734, 11.866, 14.267], [-0.008, 9.118, 14.245], [-3.162, 9.124, 14.14], [1.547, 6.426, 14.235], [-1.572, 6.432, 14.245], [3.156, 3.665, 14.269], [0.001, 3.664, 14.289], [-3.127, 14.629, 14.232], [-6.32, 14.597, 14.244], [-4.727, 10.034, 14.198], [-3.13, 12.792, 14.257], [-3.164, 7.318, 14.233], [-1.59, 10.016, 14.242], [-1.594, 4.612, 14.252], [-0.007, 7.321, 14.107], [-0.01, 1.818, 14.23], [1.568, 4.586, 14.271], [-6.305, 12.781, 14.259], [-4.743, 15.547, 14.301], [-6.324, 10.966, 12.503], [-4.742, 13.706, 12.521], [-4.747, 8.218, 12.494], [-3.16, 10.967, 12.498], [-3.159, 5.492, 12.492], [-1.579, 8.223, 12.476], [-1.583, 2.747, 12.527], [-0.001, 5.478, 12.497], [-7.907, 13.704, 12.516], [1.585, 2.748, 12.519], [-1.581, 11.879, 10.726], [-4.744, 11.879, 10.735], [0.001, 9.134, 10.724], [-3.166, 9.137, 10.72], [1.584, 6.393, 10.734], [-1.579, 6.392, 10.727], [3.166, 3.656, 10.739], [0.001, 3.652, 10.736], [-3.162, 14.617, 10.732], [1.583, 0.917, 10.738], [-4.745, 10.05, 10.728], [-3.163, 12.793, 10.732], [-3.165, 7.309, 10.723], [-1.584, 10.051, 10.726], [-1.581, 4.564, 10.729], [0.003, 7.306, 10.719], [-0.0, 1.828, 10.736], [1.583, 4.566, 10.737], [-6.327, 12.792, 10.736], [3.165, 1.829, 10.741], [-6.328, 10.96, 8.962], [-4.746, 13.7, 8.962], [-4.746, 8.22, 8.962], [-3.164, 10.96, 8.962], [-3.164, 5.48, 8.962], [-1.582, 8.22, 8.962], [-1.582, 2.74, 8.962], [0.0, 5.48, 8.962], [0.0, 0.0, 8.962], [1.582, 2.74, 8.962], [-1.582, 11.874, 7.189], [-4.746, 11.874, 7.189], [0.0, 9.134, 7.189], [-3.164, 9.134, 7.189], [1.582, 6.394, 7.189], [-1.582, 6.394, 7.189], [3.164, 3.654, 7.189], [0.0, 3.654, 7.189], [-3.164, 14.614, 7.189], [1.582, 0.914, 7.189], [-4.747, 10.047, 7.189], [-3.165, 12.787, 7.189], [-3.165, 7.307, 7.189], [-1.583, 10.047, 7.189], [-1.583, 4.566, 7.189], [-0.001, 7.307, 7.189], [-0.001, 1.826, 7.189], [1.581, 4.566, 7.189], [-6.329, 12.787, 7.189], [3.163, 1.826, 7.189], [-1.582, 13.7, 5.5], [-4.746, 13.7, 5.5], [-0.0, 10.96, 5.5], [-3.164, 10.96, 5.5], [1.582, 8.22, 5.5], [-1.582, 8.22, 5.5], [3.164, 5.48, 5.5], [-0.0, 5.48, 5.5], [4.746, 2.74, 5.5], [1.582, 2.74, 5.5], [-1.163, 13.111, 16.209], [-5.906, 25.019, 16.335], [-4.281, 13.95, 16.116], [-4.87, 19.471, 16.006], [-1.981, 18.516, 16.233], [-7.709, 21.216, 16.337], [-1.907, 15.628, 16.594], [1.441, 14.073, 16.249], [-4.364, 16.899, 16.577], [-5.226, 22.36, 16.488], [-2.596, 21.123, 16.506], [-8.448, 23.905, 16.404], [-0.11, 14.893, 18.709], [-1.95, 10.852, 18.734], [-3.004, 16.348, 18.905], [-3.953, 21.829, 18.831], [-5.876, 17.667, 18.797], [-6.896, 23.166, 18.719], [-2.536, 13.596, 18.616], [0.425, 12.193, 18.475], [-0.601, 17.644, 18.579], [-6.28, 20.415, 18.528], [-3.523, 19.064, 18.555], [-4.522, 24.544, 18.71], [-0.986, 12.907, 21.089], [-5.996, 25.237, 21.089], [-3.887, 14.277, 21.089], [-4.941, 19.757, 21.089], [-2.041, 18.387, 21.089], [-7.842, 21.127, 21.089], [-1.514, 15.647, 21.089], [1.387, 14.277, 21.089], [-4.414, 17.017, 21.089], [-5.469, 22.497, 21.089], [-2.568, 21.127, 21.089], [-8.369, 23.867, 21.089], [-0.064, 14.962, 23.414], [-1.909, 10.852, 23.414], [-2.964, 16.332, 23.414], [-4.018, 21.812, 23.414], [-5.864, 17.702, 23.414], [-6.919, 23.182, 23.414], [-2.436, 13.592, 23.414], [0.464, 12.222, 23.414], [-0.591, 17.702, 23.414], [-6.391, 20.442, 23.414], [-3.491, 19.072, 23.414], [-4.546, 24.552, 23.414]]}, "work_of_adhesion_is_capped": "The calculated work to part is larger than the metal's own work of cohesion, so the work of adhesion is the latter. The work to part is the interface's, and a margin of under about 0.1 J/m² doesn't settle which would break first.", "run_times": ["search of a film's placings with PET-MAD (138 atoms): 49 s on 16 vCPUs (Intel Xeon).", "r²SCAN+rVV10 relaxation of a slab, 5 runs (48 to 138 atoms): 81 to 284 s each on 16 vCPUs (AMD EPYC, Intel Xeon)."]}